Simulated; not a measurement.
{"formula": "Pd8Ag", "space_group": "I4/mmm", "property": "electric field gradients and quadrupole couplings", "method": {"name": "r²SCAN", "program": "our DFT code", "known_error": "In our tests on 74 crystals, none a known magnet or with a U, 83 quadrupole couplings lay typically 10% from the measured ones, but small ones can be far off, and in four salts with nearly degenerate d orbitals Fe's Mössbauer splittings were mostly 1.6 to 3 times too large."}, "notes": ["The gradients are for atoms at rest. Vzz is the tensor's principal value of largest size. A coupling is the size of eQVzz/h, for the isotope's tabulated quadrupole moment Q (Stone, IAEA, INDC(NDS)-0833, 2021). A site's number counts its element's sites in the structure's order.", "The gradients are those of the magnetic state, whose order, uneven filling of the orbitals or slight distortion can give a site a gradient or an asymmetry that the structure's symmetry forbids. Where it makes a site's atoms differ, the largest is given. An NQR line leaves out the hyperfine field of that order, which would split it."], "caution": "Some of these results are doubtful; see the notes after them.", "structure": {"cell": {"a": 8.336, "c": 3.933}, "sites": [["Pd", "8h", 0.3324, 0.3324, 0], ["Pd", "8i", 0.334, 0, 0], ["Ag", "2a", 0, 0, 0]], "relaxed_in": "r²SCAN", "starting_structure": "a calculated one from the Alexandria database"}, "values": {"sites": {"Pd1": {"Vzz_1e21_V_per_m2": 2.72, "asymmetry": 0.17, "Vzz_axis": "at right angles to c", "isotope": "105Pd", "quadrupole_coupling_size_MHz": 43.4, "highest_NQR_line_MHz": 13.0}, "Pd2": {"Vzz_1e21_V_per_m2": -2.16, "asymmetry": 0.07, "Vzz_axis": "at right angles to c (along its bonds to Ag and Pd)", "isotope": "105Pd", "quadrupole_coupling_size_MHz": 34.5, "highest_NQR_line_MHz": 10.3}, "Ag": {"Vzz_1e21_V_per_m2": -0.39, "asymmetry": 0.0}}}, "ground_state": {"method": "r²SCAN", "program": "our DFT code", "energy_above_hull_meV_per_atom": 13, "magnetic_order": "ferromagnetic", "kind_of_order_is_decided_in_this_method": false}, "notes_on_the_results": {"notes": ["By Löwdin's projections, Pd1's d orbitals hold 9.32 electrons, and dxy + dx²−y² − (dxz + dyz)/2 − dz² is +0.08, with z along the axis of Vzz; Pd2's d orbitals hold 9.30 electrons, and dxy + dx²−y² − (dxz + dyz)/2 − dz² is −0.06, with z along the axis of Vzz. These counts move charge from anions to cations, so they compare only between sites with like neighbours, and to about 0.03 electron. A positive imbalance makes Vzz more positive, but uneven p orbitals, which aren't counted, often outweigh it.", "The gradient at Pd1 and Pd2 is what is left of large parts that cancel. In our repeats of gradients over 0.3 × 10²¹ V/m² that passed our other checks, our DFT code's and VASP's sizes differed by over a quarter at 3 of 36 sites of Pd and 12 of 55 of Pt.", "At Ag, a coarser mesh of k-points may change the gradient by up to a quarter, or by 0.04 × 10²¹ V/m² where it is small.", "The remaining notes are on the crystal's structure and ground state.", "The magnetic order is undecided, since the lowest states are too close to rank with confidence. DFT often gives a metal weak moments that the real one lacks, so this one's may not be real."]}, "run_times": {"this_property": ["Our DFT code, r²SCAN single point with electric field gradients, 2 runs (9 atoms, spin-polarised): 37 s (3,000 k-points) and 44 s (1,440 k-points) on 16 vCPUs (AMD EPYC).", "Our DFT code, r²SCAN single point (9 atoms, 648 k-points, spin-polarised): 1.9 min on 4 vCPUs (AMD EPYC).", "Together these used 29 vCPU-minutes."]}}